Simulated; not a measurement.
{"series": "Crystals of Mg with 1 ligand bound by 2 N, 2 ligands bound by 2 O", "what_changes": "the ligands, or the crystal's form", "about": "These values are gathered from the members' own records, and the series may have further members that aren't given here. A pair of members is compared in the methods that have both. The methods disagree on it if two put it in opposite orders, each by more than any stated margin, and it's otherwise too close to tell if one is within that margin. Signs are counted likewise. A percentage is null where the mean size is within the margin. Agreement between methods doesn't show that they're right.", "quantities": [{"quantity": "the static energy of sublimation, in kJ/mol", "methods_and_checks": ["Plane-wave PAW DFT in VASP 6.6.1, at 520 eV, without spin–orbit coupling. rev-vdW-DF2 relaxed the crystal, with its cell and in its starting symmetry unless a mode at Γ proved clearly unstable, and the free molecule. r²SCAN-D4, r²SCAN+rVV10 and, in all but the dearest crystals, PBE0-D4 are single points on those structures. The compound is taken to stay this crystal and to evaporate whole: melting, other crystal forms, the loss of a ligand and decomposition weren't calculated, so a value doesn't show that it can be sublimed. In a check against measurements, rev-vdW-DF2 met our marks for enthalpies and temperatures, but missed our mark for changes between like compounds. They're mostly halides, carbonyls, cyclopentadienyls and β-diketonates, with no amide or alkoxide. Some vibrations, single points and gases' shapes were redone after its first scores. On 69 measured crystals the enthalpy's mean error was 13% in rev-vdW-DF2, 13% in r²SCAN-D4, 19% in r²SCAN+rVV10 and 11% in PBE0-D4, with biases of +8%, +3%, +17% and +3%. Part of that is the measurements', as two of one compound differ by 13% on average, in the 39 that have several. In rev-vdW-DF2 the change between 92 like pairs was off by 14 kJ/mol (81% of its mean size), with the right sign in 40 of the 53 changes of 10 kJ/mol or more. On 29, the kelvins at which a measured pressure is reached were off by 8%, 12%, 8% and 12%, in that order of methods, and the pressures by a mean 1.0, 1.6, 1.0 and 1.7 powers of ten. For the 16 metal-organics, hypothetical packings included, log10 of the calculated pressure over the measured one averaged +1.2, +1.9, +0.1 and +2.4, and 9 M(acac)3's entropies of sublimation were 12 to 20% too high, which r²SCAN+rVV10's high enthalpies offset. Hypothetical packings were off by 24% in 25 enthalpies and 15% in 6 temperatures, in rev-vdW-DF2. The worst temperature, ZrBr4's, was off by -44%."], "members": [{"member": "Mg(thd)2(en) (thd is CC(C)(C)C(=O)C=C([O-])C(C)(C)C; en is NCCN) in P-1, COD 4319224", "rev-vdW-DF2": 160.6, "r²SCAN-D4": 143.1, "r²SCAN+rVV10": 164.4, "PBE0-D4": 135.6}, {"member": "Mg(thd)2(tmeda) (thd is CC(C)(C)C(=O)C=C([O-])C(C)(C)C; tmeda is CN(C)CCN(C)C) in P2_1/c, COD 4319225", "rev-vdW-DF2": 138.5, "r²SCAN-D4": 119.6, "r²SCAN+rVV10": 142.2, "PBE0-D4": 111.9}, {"member": "Mg(tmeda)(hfac)2 (tmeda is CN(C)CCN(C)C; hfac is FC(F)(F)C(=O)C=C([O-])C(F)(F)F) in C2/c, COD 4000640", "note": "Free Mg(tmeda)(hfac)2 has 1 mode under 15 cm⁻¹ in size. Unless it's only a group's turning, such a mode swings too far in the harmonic model, and each may overstate the pressure two to four times.", "rev-vdW-DF2": 121.9, "r²SCAN-D4": 115.0, "r²SCAN+rVV10": 140.6, "PBE0-D4": 100.4}, {"member": "Mg(C8H20N2)(hfac)2 (C8H20N2 is CCN(CC)CCN(C)C; hfac is FC(F)(F)C(=O)C=C([O-])C(F)(F)F) in P2_1/c, COD 4000639", "note": "Free Mg(C8H20N2)(hfac)2 has 1 mode under 15 cm⁻¹ in size. Unless it's only a group's turning, such a mode swings too far in the harmonic model, and each may overstate the pressure two to four times.", "rev-vdW-DF2": 121.3, "r²SCAN-D4": 112.5, "r²SCAN+rVV10": 138.7, "PBE0-D4": 98.2}], "agreement": {"margin": 2.0, "all methods": {"on_each_member's_sign": {"agree": 4, "disagree": 0}, "on_each_pair's_order": {"agree": 4, "disagree": 0, "too_close_to_tell": 2}}, "r²SCAN-D4 against rev-vdW-DF2": {"on_each_member's_sign": {"agree": 4, "disagree": 0}, "on_each_pair's_order": {"agree": 5, "disagree": 0, "too_close_to_tell": 1}, "mean_difference": -13.0, "mean_absolute_difference_as_percent_of_the_mean_size": 9.6, "mean_absolute_difference_in_changes_between_members_as_percent_of_their_mean_size": 33.2}, "r²SCAN+rVV10 against rev-vdW-DF2": {"on_each_member's_sign": {"agree": 4, "disagree": 0}, "on_each_pair's_order": {"agree": 4, "disagree": 0, "too_close_to_tell": 2}, "mean_difference": 10.9, "mean_absolute_difference_as_percent_of_the_mean_size": 8.0, "mean_absolute_difference_in_changes_between_members_as_percent_of_their_mean_size": 43.6}, "PBE0-D4 against rev-vdW-DF2": {"on_each_member's_sign": {"agree": 4, "disagree": 0}, "on_each_pair's_order": {"agree": 5, "disagree": 0, "too_close_to_tell": 1}, "mean_difference": -24.0, "mean_absolute_difference_as_percent_of_the_mean_size": 17.7, "mean_absolute_difference_in_changes_between_members_as_percent_of_their_mean_size": 12.8}}}, {"quantity": "the temperature at which the crystal's vapour pressure is 133 Pa, in K", "methods_and_checks": ["Plane-wave PAW DFT in VASP 6.6.1, at 520 eV, without spin–orbit coupling. rev-vdW-DF2 relaxed the crystal, with its cell and in its starting symmetry unless a mode at Γ proved clearly unstable, and the free molecule. r²SCAN-D4, r²SCAN+rVV10 and, in all but the dearest crystals, PBE0-D4 are single points on those structures. The compound is taken to stay this crystal and to evaporate whole: melting, other crystal forms, the loss of a ligand and decomposition weren't calculated, so a value doesn't show that it can be sublimed. Every method shares rev-vdW-DF2's harmonic vibrations. The crystal has no thermal expansion or disorder, which overstates the entropy of sublimation and the pressure. The gas is ideal, with one conformer and any mirror image. Above its melting point the real pressure is the liquid's, which is lower. In a check against measurements, rev-vdW-DF2 met our marks for enthalpies and temperatures, but missed our mark for changes between like compounds. They're mostly halides, carbonyls, cyclopentadienyls and β-diketonates, with no amide or alkoxide. Some vibrations, single points and gases' shapes were redone after its first scores. On 69 measured crystals the enthalpy's mean error was 13% in rev-vdW-DF2, 13% in r²SCAN-D4, 19% in r²SCAN+rVV10 and 11% in PBE0-D4, with biases of +8%, +3%, +17% and +3%. Part of that is the measurements', as two of one compound differ by 13% on average, in the 39 that have several. In rev-vdW-DF2 the change between 92 like pairs was off by 14 kJ/mol (81% of its mean size), with the right sign in 40 of the 53 changes of 10 kJ/mol or more. On 29, the kelvins at which a measured pressure is reached were off by 8%, 12%, 8% and 12%, in that order of methods, and the pressures by a mean 1.0, 1.6, 1.0 and 1.7 powers of ten. For the 16 metal-organics, hypothetical packings included, log10 of the calculated pressure over the measured one averaged +1.2, +1.9, +0.1 and +2.4, and 9 M(acac)3's entropies of sublimation were 12 to 20% too high, which r²SCAN+rVV10's high enthalpies offset. Hypothetical packings were off by 24% in 25 enthalpies and 15% in 6 temperatures, in rev-vdW-DF2. The worst temperature, ZrBr4's, was off by -44%."], "members": [{"member": "Mg(tmeda)(hfac)2 (tmeda is CN(C)CCN(C)C; hfac is FC(F)(F)C(=O)C=C([O-])C(F)(F)F) in C2/c, COD 4000640", "note": "Free Mg(tmeda)(hfac)2 has 1 mode under 15 cm⁻¹ in size. Unless it's only a group's turning, such a mode swings too far in the harmonic model, and each may overstate the pressure two to four times.", "rev-vdW-DF2": 367.0, "r²SCAN-D4": 345.0, "r²SCAN+rVV10": 426.0, "PBE0-D4": 298.0}, {"member": "Mg(C8H20N2)(hfac)2 (C8H20N2 is CCN(CC)CCN(C)C; hfac is FC(F)(F)C(=O)C=C([O-])C(F)(F)F) in P2_1/c, COD 4000639", "note": "Free Mg(C8H20N2)(hfac)2 has 1 mode under 15 cm⁻¹ in size. Unless it's only a group's turning, such a mode swings too far in the harmonic model, and each may overstate the pressure two to four times.", "rev-vdW-DF2": 374.0, "r²SCAN-D4": 346.0, "r²SCAN+rVV10": 431.0, "PBE0-D4": 300.0}], "agreement": {"margin": 5.0, "all methods": {"on_each_member's_sign": {"agree": 2, "disagree": 0}, "on_each_pair's_order": {"agree": 0, "disagree": 0, "too_close_to_tell": 1}}, "r²SCAN-D4 against rev-vdW-DF2": {"on_each_member's_sign": {"agree": 2, "disagree": 0}, "on_each_pair's_order": {"agree": 0, "disagree": 0, "too_close_to_tell": 1}, "mean_difference": -25.0, "mean_absolute_difference_as_percent_of_the_mean_size": 6.7, "mean_absolute_difference_in_changes_between_members_as_percent_of_their_mean_size": 85.7}, "r²SCAN+rVV10 against rev-vdW-DF2": {"on_each_member's_sign": {"agree": 2, "disagree": 0}, "on_each_pair's_order": {"agree": 0, "disagree": 0, "too_close_to_tell": 1}, "mean_difference": 58.0, "mean_absolute_difference_as_percent_of_the_mean_size": 15.7, "mean_absolute_difference_in_changes_between_members_as_percent_of_their_mean_size": 28.6}, "PBE0-D4 against rev-vdW-DF2": {"on_each_member's_sign": {"agree": 2, "disagree": 0}, "on_each_pair's_order": {"agree": 0, "disagree": 0, "too_close_to_tell": 1}, "mean_difference": -71.5, "mean_absolute_difference_as_percent_of_the_mean_size": 19.3, "mean_absolute_difference_in_changes_between_members_as_percent_of_their_mean_size": 71.4}}}]}